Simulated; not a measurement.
{"material": "ErSb on InGaAs₂(001)", "family": "semiconductors under one contact", "design": {"semiconductor": "InGaAs2", "face": "(001)", "contact": "ErSb"}, "name": "ErSb on InGaAs₂(001)", "semiconductor": "InGaAs2", "semiconductor_face": "(001)", "contact": "ErSb", "contact_structure": "rock salt", "contact_space_group": "Fm-3m", "spin": "none, so any magnetic order is left out", "terminating_element": null, "segregated_element": null, "method": "Periodic cells of alternating semiconductor and contact, each with two interfaces and its own orientation of the contact, which takes the strain. The learned potential PET-MAD chose each cell's endings and arrangement. Our DFT code then relaxed all but the semiconductor's middle in r²SCAN (PAW, 480 eV). A barrier joins r²SCAN's Fermi level to the bulk's HSE06 band edges through the electrostatic potential in that middle, with spin–orbit coupling in the valence edge. It and the interface energy are means of the cell's two interfaces. The interface energy is against the bulk semiconductor and the strained contact, whose strain energy is the learned potential's, at the chemical potentials given, which are in the middle of any range that is left free, and against the pure element for any added atoms. That with no reservoir has each cell at the potentials that favour it least, of those that the two crystals allow with the difference between the two mixed elements held as given. A relaxation has settled once its forces are under 0.12 eV/Å and the next step promises under 0.03 eV, or once they are under 0.35 eV/Å and two steps have gained under 0.03 eV.", "check_against_measurements": {"summary": "The calculated electron barriers were compared with 84 published values, for cleanly laid metals and a few silicides on 16 semiconductors, and their difference between two semiconductors under one contact was 0.42 eV off (root mean square), or 0.38 eV without two partly finished cases. Diamond, SiC, GaN and ZnO were then set aside, as their barriers had been 0.6 to 1.2 eV off in separate checks of changing the contact, and on the other eleven it was 0.30 eV off, against 0.58 eV for predicting none, with barriers that were 0.16 eV too low on average, and nearly 0.4 eV on ZnS, ZnTe and CdTe. The difference between two contacts on one III–V crystal was worse than predicting none, and so was that between two nitrides or other such compounds on Si or Ge. On Ge, counting a later comparison, six of the seven contacts that were calculated under 0.35 eV measure 0.49 to 0.60. The ordered alloys, InAs, GaSb, AlSb, AlP, BP, BAs, BeTe, CdSe, the polar faces of CdS, compound contacts on any of these but Si and Ge, hole barriers, interface energies and the effect of changing the face are unchecked.", "properties": {"electron barrier": {"bar": "missed, with an error in a change of 0.42 eV, against a bar of 0.40 and 1.50 for predicting no change, once two partly finished cases are counted", "least_change_taken_as_resolved": "0.45 eV"}}, "failed": {"a barrier's change between two contacts on one III–V crystal": "an error in a change of 0.22 eV, against a bar of 0.40 and 0.17 for predicting no change", "a barrier's change between two nitrides or other such compounds on Si or Ge": "an error in a change of 0.36 eV, against a bar of 0.40 and 0.26 for predicting no change"}}, "known_limit": "Where our DFT code holds a lanthanide's 4f shell in the core, it uses pslibrary's PAW files with an added f projector. That projector was set by agreement with VASP, so a repeat in VASP isn't wholly independent.", "notes": ["arsenic's chemical potential is against its layers as r²SCAN relaxed them, which lie much further apart than in grey arsenic", "the 4f electrons of Er are held in the core, as for a trivalent atom", "every interface is clean and at 0 K; the search lets the outer 3 to 4 Å of each crystal mix, which for a reactive metal can take up most or all of the contact, as that may be only 11 Å thick", "the search is short and can miss the lowest arrangement, and the barriers have no image lowering or band bending", "the k-mesh is shifted to leave out the zone's centre, so states at a band's very edge aren't sampled; a negative barrier means that the Fermi level lies in the band, and its size is rough", "VASP supplied the band edges' small steps from the k-mesh to the true extrema, and the spin–orbit shift", "the learned potential was given Y in place of Er", "the two mixed elements' chemical potentials differ as the energies of formation of InAs and GaAs do, or as nearly as the contact allows", "InGaAs₂ is an ordered crystal, which stands for the alloy with equal parts"], "caution": "Some of these results are doubtful; see the notes after them.", "electron_barrier_eV": -0.02, "hole_barrier_eV": 0.54, "hse06_band_gap_eV": 0.52, "interface_energy_J_per_m2": -0.9, "interface_energy_with_no_reservoir_J_per_m2": 0.51, "values_are": "means over the cells", "cells_without_a_result": 0, "barrier_standard_error_eV": 0.7, "barrier_standard_error_is": "from the difference between a cell's two interfaces", "chemical_potentials_against_the_elements_eV": {"In": -0.36, "Ga": -0.49, "As": -0.36, "Er": -1.34, "Sb": -1.34}, "cells": [{"contact_face": "(100)", "contact_strains_percent": [-4.2, -4.2], "area_angstrom2": 69.0, "formula": "As36Er20Ga16In16Sb12", "electron_barrier_eV": -0.02, "hole_barrier_eV": 0.54, "interface_energy_J_per_m2": -0.9, "rough_electron_barriers_at_the_semiconductors_upper_and_lower_faces_from_the_field_in_its_middle_eV": [-0.72, 0.68], "k_mesh": [4, 4, 1], "largest_force_eV_per_angstrom": 0.071, "relaxation_settled": true, "thickest_mixed_layer_angstrom": 0.2, "contact_atoms": 32, "contact_atoms_over_3.6_angstrom_from_the_semiconductors": 16, "structure_from_the_learned_potential": {"lattice_angstrom": [[8.308, 0.0, 0.0], [0.0, 8.308, 0.0], [-1.998, 1.969, 37.482]], "species": ["As", "As", "As", "As", "Er", "Er", "Er", "Er", "In", "In", "In", "In", "As", "As", "As", "As", "Ga", "Ga", "Ga", "Ga", "As", "As", "As", "As", "In", "In", "In", "In", "As", "As", "As", "As", "Ga", "Ga", "Ga", "Ga", "As", "As", "As", "As", "In", "In", "In", "In", "As", "As", "As", "As", "Ga", "Ga", "Ga", "Ga", "As", "As", "As", "As", "In", "In", "In", "In", "As", "As", "As", "As", "Ga", "Ga", "Ga", "Ga", "Er", "Er", "Er", "Er", "As", "As", "As", "As", "Er", "Er", "Er", "Er", "Sb", "Sb", "Sb", "Sb", "Er", "Er", "Er", "Er", "Sb", "Sb", "Sb", "Sb", "Er", "Er", "Er", "Er", "Sb", "Sb", "Sb", "Sb"], "cartesian_positions_angstrom": [[6.224, 2.078, -12.521], [2.072, 2.078, -12.522], [6.225, 6.233, -12.584], [2.069, 6.232, -12.586], [4.149, 4.153, -12.406], [8.302, 0.004, -12.403], [4.148, 0.002, -12.41], [8.303, 4.152, -12.402], [6.239, 2.073, -9.658], [2.084, 2.073, -9.659], [6.242, 6.226, -9.824], [2.086, 6.226, -9.825], [0.007, 0.038, -9.461], [4.16, 4.121, -9.457], [0.006, 4.117, -9.458], [4.16, 0.038, -9.465], [0.0, -0.799, -7.097], [8.31, 4.97, -7.093], [4.155, -0.802, -7.102], [4.156, 4.968, -7.092], [6.23, 8.287, -5.952], [6.232, 4.173, -5.952], [2.079, -0.021, -5.952], [2.078, 4.173, -5.952], [6.231, 6.231, -4.323], [6.231, 2.077, -4.323], [2.077, 6.231, -4.323], [2.077, 2.077, -4.323], [0.0, 6.231, -2.726], [8.308, 2.077, -2.726], [4.154, 6.231, -2.726], [4.154, 2.077, -2.726], [0.0, 0.0, -1.363], [8.308, 4.154, -1.363], [4.154, 0.0, -1.363], [4.154, 4.154, -1.363], [6.231, 8.308, 0.0], [6.231, 4.154, 0.0], [2.077, 0.0, 0.0], [2.077, 4.154, 0.0], [6.231, 6.231, 1.597], [6.231, 2.077, 1.597], [2.077, 6.231, 1.597], [2.077, 2.077, 1.597], [0.0, 6.231, 3.195], [8.308, 2.077, 3.195], [4.154, 6.231, 3.195], [4.154, 2.077, 3.195], [0.0, 0.0, 4.557], [8.308, 4.154, 4.557], [4.154, 0.0, 4.557], [4.154, 4.154, 4.557], [6.23, 8.295, 5.919], [6.23, 4.141, 5.919], [2.08, 0.003, 5.969], [2.08, 4.157, 5.969], [2.081, 2.082, 7.554], [2.081, 6.236, 7.554], [6.227, 2.063, 7.486], [6.228, 6.217, 7.486], [4.176, 2.065, 9.206], [4.176, 6.219, 9.207], [8.289, 2.068, 9.184], [8.289, 6.222, 9.185], [4.965, 4.14, 10.349], [4.965, 8.294, 10.348], [7.542, 4.142, 10.337], [7.541, 8.297, 10.336], [2.153, 6.126, 12.684], [2.153, 1.972, 12.684], [6.304, 1.964, 12.744], [6.304, 6.116, 12.744], [4.19, 8.203, 12.75], [4.19, 4.049, 12.752], [8.415, 4.048, 12.72], [8.414, 8.203, 12.718], [8.369, 8.211, 15.679], [8.369, 4.057, 15.684], [4.231, 8.211, 15.686], [4.231, 4.057, 15.691], [6.3, 1.98, 15.752], [6.3, 6.134, 15.752], [2.144, 1.981, 15.705], [2.144, 6.135, 15.705], [6.302, 6.126, 18.875], [6.302, 1.975, 18.874], [2.148, 6.127, 18.849], [2.148, 1.975, 18.848], [4.224, 8.206, 18.826], [4.224, 4.052, 18.839], [8.378, 8.206, 18.821], [8.379, 4.052, 18.834], [4.225, 4.047, 22.054], [4.224, 8.201, 22.016], [8.38, 4.047, 22.052], [8.38, 8.201, 22.014], [2.147, 6.123, 21.948], [2.147, 1.972, 21.947], [6.301, 6.124, 21.96], [6.301, 1.972, 21.96]]}, "structure_relaxed_in_r2scan": {"lattice_angstrom": [[8.308, 0.0, 0.0], [0.0, 8.308, 0.0], [-2.005, 1.97, 37.445]], "species": ["As", "As", "As", "As", "Er", "Er", "Er", "Er", "In", "In", "In", "In", "As", "As", "As", "As", "Ga", "Ga", "Ga", "Ga", "As", "As", "As", "As", "In", "In", "In", "In", "As", "As", "As", "As", "Ga", "Ga", "Ga", "Ga", "As", "As", "As", "As", "In", "In", "In", "In", "As", "As", "As", "As", "Ga", "Ga", "Ga", "Ga", "As", "As", "As", "As", "In", "In", "In", "In", "As", "As", "As", "As", "Ga", "Ga", "Ga", "Ga", "Er", "Er", "Er", "Er", "As", "As", "As", "As", "Er", "Er", "Er", "Er", "Sb", "Sb", "Sb", "Sb", "Er", "Er", "Er", "Er", "Sb", "Sb", "Sb", "Sb", "Er", "Er", "Er", "Er", "Sb", "Sb", "Sb", "Sb"], "cartesian_positions_angstrom": [[6.229, 2.08, -12.508], [2.075, 2.08, -12.508], [6.228, 6.234, -12.603], [2.075, 6.234, -12.603], [4.152, 4.155, -12.442], [8.306, 0.005, -12.437], [4.152, 0.005, -12.441], [8.306, 4.155, -12.438], [6.233, 2.079, -9.694], [2.079, 2.079, -9.695], [6.232, 6.233, -9.884], [2.079, 6.233, -9.884], [0.002, 0.001, -9.48], [4.155, 4.159, -9.481], [0.001, 4.16, -9.48], [4.156, 0.001, -9.481], [-0.0, -0.822, -7.08], [8.308, 4.979, -7.08], [4.154, -0.823, -7.082], [4.154, 4.978, -7.08], [6.231, 8.305, -5.946], [6.231, 4.158, -5.945], [2.077, -0.003, -5.946], [2.077, 4.158, -5.945], [6.231, 6.231, -4.323], [6.231, 2.077, -4.323], [2.077, 6.231, -4.323], [2.077, 2.077, -4.323], [0.0, 6.231, -2.726], [8.308, 2.077, -2.726], [4.154, 6.231, -2.726], [4.154, 2.077, -2.726], [0.0, 0.0, -1.363], [8.308, 4.154, -1.363], [4.154, 0.0, -1.363], [4.154, 4.154, -1.363], [6.231, 8.308, 0.0], [6.231, 4.154, 0.0], [2.077, 0.0, 0.0], [2.077, 4.154, 0.0], [6.231, 6.231, 1.597], [6.231, 2.077, 1.597], [2.077, 6.231, 1.597], [2.077, 2.077, 1.597], [0.0, 6.231, 3.195], [8.308, 2.077, 3.195], [4.154, 6.231, 3.195], [4.154, 2.077, 3.195], [0.0, 0.0, 4.557], [8.308, 4.154, 4.557], [4.154, 0.0, 4.557], [4.154, 4.154, 4.557], [6.231, 8.298, 5.905], [6.231, 4.146, 5.905], [2.08, 0.012, 5.966], [2.08, 4.168, 5.966], [2.092, 2.093, 7.571], [2.092, 6.247, 7.572], [6.236, 2.066, 7.475], [6.236, 6.22, 7.476], [4.207, 2.082, 9.187], [4.207, 6.236, 9.188], [8.276, 2.079, 9.17], [8.276, 6.233, 9.171], [4.981, 4.156, 10.365], [4.981, 8.31, 10.364], [7.539, 4.152, 10.357], [7.539, 8.307, 10.356], [2.146, 6.106, 12.784], [2.146, 1.954, 12.784], [6.298, 1.938, 12.829], [6.298, 6.09, 12.829], [4.181, 8.18, 12.732], [4.181, 4.025, 12.734], [8.411, 4.026, 12.71], [8.411, 8.18, 12.708], [8.368, 8.208, 15.737], [8.368, 4.053, 15.747], [4.224, 8.208, 15.742], [4.224, 4.053, 15.752], [6.296, 1.975, 15.766], [6.296, 6.129, 15.766], [2.141, 1.977, 15.729], [2.141, 6.13, 15.729], [6.301, 6.126, 18.867], [6.301, 1.974, 18.867], [2.147, 6.126, 18.852], [2.147, 1.975, 18.852], [4.222, 8.205, 18.822], [4.223, 4.051, 18.84], [8.378, 8.205, 18.819], [8.378, 4.051, 18.838], [4.224, 4.049, 21.998], [4.225, 8.203, 21.954], [8.38, 4.049, 21.997], [8.38, 8.203, 21.952], [2.148, 6.124, 21.934], [2.148, 1.974, 21.935], [6.302, 6.124, 21.941], [6.302, 1.974, 21.941]]}}], "notes_on_the_results": {"notes": ["in cell 1 the two interfaces together are rich in the semiconductor's anions, as the search could choose among a face's endings and add atoms; a real contact with fewer to draw on could have another barrier", "at electron barriers under 0.17 eV the Fermi level is inside r²SCAN's own conduction band, whose electrons may hold the barrier up", "at hole barriers under 0.05 eV the Fermi level is inside r²SCAN's own valence band, whose holes may hold the barrier up", "a negative interface energy may mean that the two crystals gain by reacting, or may come from where a free chemical potential was put in its range. The barrier is that of the arrangements found, and another search could give a different one", "the search could add or remove atoms at the chemical potentials given, as if from a reservoir, and the interface energy includes what that gained; had the two crystals been their only source, with pure elements left over or the alloy's proportions shifted, the same cells would give 0.51 J/m², or less if those elements reacted in turn", "along (001) this ordered alloy is a stack of pure planes, and the search tried only three of each face's four endings, so which parent compound's layer meets the contact, and a surplus of up to a plane, may come from that limit or from only a slight preference", "the calculated gap is 0.2 to 0.4 eV narrower than the measured one"]}, "run_times": ["structure search with the learned potential PET-MAD, 3 runs (100 to 142 atoms): 452 to 712 s each on 16 vCPUs (AMD EPYC).", "r²SCAN relaxation in our DFT code (100 atoms): 169 s on 16 vCPUs (Intel Xeon).", "r²SCAN single point in our DFT code (100 atoms): 1,007 s on 16 vCPUs (Intel Xeon)."]}